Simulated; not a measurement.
{"series": "Ions by the loss of H from GeH2Clₙ, in the gas", "what_changes": "the number of Cl ligands, n", "about": "These values are gathered from the members' own records, and the series may have further members that aren't given here. A pair of members is compared in the methods that have both. The methods disagree on it if two put it in opposite orders, each by more than any stated margin, and it's otherwise too close to tell if one is within that margin. Signs are counted likewise. A percentage is null where the mean size is within the margin. Agreement between methods doesn't show that they're right.", "quantities": [{"quantity": "the threshold at 0 K of dissociative attachment, with the electron on what is lost, in eV", "methods_and_checks": ["A threshold is the least energy that an electron has to bring for the parts at rest, with no barrier or resonance calculated, and a negative one means that the step gives out energy. Single points in PySCF, in a triple-zeta basis with diffuse functions (quadruple zeta for CCSD(T)), on ωB97X-D3(BJ) structures, with a shared spin–orbit shift and, unless the value is vertical, zero-point energy. A member may never have been made. Each ion has the lowest form that any start reached. Other isomers weren't searched for, and may lie lower. Thresholds of attachment aren't checked against measurements."], "members": [{"member": "e⁻ + GeH2 → GeH + H⁻", "ωB97M-V": 2.14, "PBE0-D3(BJ)": 2.23, "r²SCAN-D4": 2.17, "B2GP-PLYP-D3(BJ)": 2.33, "CCSD(T)": 2.2}, {"member": "e⁻ + GeH2Cl → GeHCl + H⁻", "ωB97M-V": 1.08, "PBE0-D3(BJ)": 1.33, "r²SCAN-D4": 1.36, "B2GP-PLYP-D3(BJ)": 1.36, "CCSD(T)": 1.19}, {"member": "e⁻ + GeH2Cl2 → GeHCl2 + H⁻", "ωB97M-V": 2.61, "PBE0-D3(BJ)": 2.68, "r²SCAN-D4": 2.58, "B2GP-PLYP-D3(BJ)": 2.84, "CCSD(T)": 2.76}], "agreement": {"margin": 0.05, "all methods": {"on_each_member's_sign": {"agree": 3, "disagree": 0}, "on_each_pair's_order": {"agree": 3, "disagree": 0}}, "PBE0-D3(BJ) against ωB97M-V": {"on_each_member's_sign": {"agree": 3, "disagree": 0}, "on_each_pair's_order": {"agree": 3, "disagree": 0}, "mean_difference": 0.137, "mean_absolute_difference_as_percent_of_the_mean_size": 7.0, "mean_absolute_difference_in_changes_between_members_as_percent_of_their_mean_size": 11.8}, "r²SCAN-D4 against ωB97M-V": {"on_each_member's_sign": {"agree": 3, "disagree": 0}, "on_each_pair's_order": {"agree": 3, "disagree": 0}, "mean_difference": 0.0933, "mean_absolute_difference_as_percent_of_the_mean_size": 5.8, "mean_absolute_difference_in_changes_between_members_as_percent_of_their_mean_size": 20.3}, "B2GP-PLYP-D3(BJ) against ωB97M-V": {"on_each_member's_sign": {"agree": 3, "disagree": 0}, "on_each_pair's_order": {"agree": 3, "disagree": 0}, "mean_difference": 0.233, "mean_absolute_difference_as_percent_of_the_mean_size": 12.0, "mean_absolute_difference_in_changes_between_members_as_percent_of_their_mean_size": 5.9}, "CCSD(T) against ωB97M-V": {"on_each_member's_sign": {"agree": 3, "disagree": 0}, "on_each_pair's_order": {"agree": 3, "disagree": 0}, "mean_difference": 0.107, "mean_absolute_difference_as_percent_of_the_mean_size": 5.5, "mean_absolute_difference_in_changes_between_members_as_percent_of_their_mean_size": 5.9}}}, {"quantity": "the threshold at 0 K of dissociative ionisation, in eV", "methods_and_checks": ["A threshold is the least energy that an electron has to bring for the parts at rest, with no barrier or resonance calculated, and a negative one means that the step gives out energy. Single points in PySCF, in a triple-zeta basis with diffuse functions (quadruple zeta for CCSD(T)), on ωB97X-D3(BJ) structures, with a shared spin–orbit shift and, unless the value is vertical, zero-point energy. A member may never have been made. Each ion has the lowest form that any start reached. Other isomers weren't searched for, and may lie lower. The check that follows covers only the members that are marked as within it. On 16 measured thresholds of dissociative ionisation (of halomethanes, three hydrides and three carbonyls), ωB97M-V is off by a mean of 0.25 eV (2.1%), which passes the limit of 3% that was set beforehand, as do its trends."], "members": [{"member": "e⁻ + GeH2 → GeH⁺ + H + 2 e⁻", "ωB97M-V": 10.58, "PBE0-D3(BJ)": 10.65, "r²SCAN-D4": 10.84, "B2GP-PLYP-D3(BJ)": 10.57, "CCSD(T)": 10.69}, {"member": "e⁻ + GeH2Cl → GeHCl⁺ + H + 2 e⁻", "ωB97M-V": 11.21, "PBE0-D3(BJ)": 11.2, "r²SCAN-D4": 11.28, "B2GP-PLYP-D3(BJ)": 11.18, "CCSD(T)": 11.34}, {"member": "e⁻ + GeH2Cl2 → GeHCl2⁺ + H + 2 e⁻", "ωB97M-V": 11.54, "PBE0-D3(BJ)": 11.48, "r²SCAN-D4": 11.54, "B2GP-PLYP-D3(BJ)": 11.5, "CCSD(T)": 11.62}], "agreement": {"margin": 0.05, "all methods": {"on_each_member's_sign": {"agree": 3, "disagree": 0}, "on_each_pair's_order": {"agree": 3, "disagree": 0}}, "PBE0-D3(BJ) against ωB97M-V": {"on_each_member's_sign": {"agree": 3, "disagree": 0}, "on_each_pair's_order": {"agree": 3, "disagree": 0}, "mean_difference": 0.0, "mean_absolute_difference_as_percent_of_the_mean_size": 0.4, "mean_absolute_difference_in_changes_between_members_as_percent_of_their_mean_size": 13.5}, "r²SCAN-D4 against ωB97M-V": {"on_each_member's_sign": {"agree": 3, "disagree": 0}, "on_each_pair's_order": {"agree": 3, "disagree": 0}, "mean_difference": 0.11, "mean_absolute_difference_as_percent_of_the_mean_size": 1.0, "mean_absolute_difference_in_changes_between_members_as_percent_of_their_mean_size": 27.1}, "B2GP-PLYP-D3(BJ) against ωB97M-V": {"on_each_member's_sign": {"agree": 3, "disagree": 0}, "on_each_pair's_order": {"agree": 3, "disagree": 0}, "mean_difference": -0.0267, "mean_absolute_difference_as_percent_of_the_mean_size": 0.2, "mean_absolute_difference_in_changes_between_members_as_percent_of_their_mean_size": 3.1}, "CCSD(T) against ωB97M-V": {"on_each_member's_sign": {"agree": 3, "disagree": 0}, "on_each_pair's_order": {"agree": 3, "disagree": 0}, "mean_difference": 0.107, "mean_absolute_difference_as_percent_of_the_mean_size": 1.0, "mean_absolute_difference_in_changes_between_members_as_percent_of_their_mean_size": 5.2}}}, {"quantity": "the threshold at 0 K of dissociative attachment, with the electron on what remains, in eV", "methods_and_checks": ["A threshold is the least energy that an electron has to bring for the parts at rest, with no barrier or resonance calculated, and a negative one means that the step gives out energy. Single points in PySCF, in a triple-zeta basis with diffuse functions (quadruple zeta for CCSD(T)), on ωB97X-D3(BJ) structures, with a shared spin–orbit shift and, unless the value is vertical, zero-point energy. A member may never have been made. Each ion has the lowest form that any start reached. Other isomers weren't searched for, and may lie lower. Thresholds of attachment aren't checked against measurements."], "members": [{"member": "e⁻ + GeH2 → GeH⁻ + H", "ωB97M-V": 1.84, "PBE0-D3(BJ)": 1.59, "r²SCAN-D4": 1.5, "B2GP-PLYP-D3(BJ)": 1.76, "CCSD(T)": 1.77}, {"member": "e⁻ + GeH2Cl → GeHCl⁻ + H", "ωB97M-V": 0.6, "PBE0-D3(BJ)": 0.57, "r²SCAN-D4": 0.61, "B2GP-PLYP-D3(BJ)": 0.61, "CCSD(T)": 0.63}, {"member": "e⁻ + GeH2Cl2 → GeHCl2⁻ + H", "ωB97M-V": 0.33, "PBE0-D3(BJ)": 0.34, "r²SCAN-D4": 0.36, "B2GP-PLYP-D3(BJ)": 0.38, "CCSD(T)": 0.45}], "agreement": {"margin": 0.05, "all methods": {"on_each_member's_sign": {"agree": 3, "disagree": 0}, "on_each_pair's_order": {"agree": 3, "disagree": 0}}, "PBE0-D3(BJ) against ωB97M-V": {"on_each_member's_sign": {"agree": 3, "disagree": 0}, "on_each_pair's_order": {"agree": 3, "disagree": 0}, "mean_difference": -0.09, "mean_absolute_difference_as_percent_of_the_mean_size": 10.5, "mean_absolute_difference_in_changes_between_members_as_percent_of_their_mean_size": 17.2}, "r²SCAN-D4 against ωB97M-V": {"on_each_member's_sign": {"agree": 3, "disagree": 0}, "on_each_pair's_order": {"agree": 3, "disagree": 0}, "mean_difference": -0.1, "mean_absolute_difference_as_percent_of_the_mean_size": 13.7, "mean_absolute_difference_in_changes_between_members_as_percent_of_their_mean_size": 24.5}, "B2GP-PLYP-D3(BJ) against ωB97M-V": {"on_each_member's_sign": {"agree": 3, "disagree": 0}, "on_each_pair's_order": {"agree": 3, "disagree": 0}, "mean_difference": -0.00667, "mean_absolute_difference_as_percent_of_the_mean_size": 5.1, "mean_absolute_difference_in_changes_between_members_as_percent_of_their_mean_size": 8.6}, "CCSD(T) against ωB97M-V": {"on_each_member's_sign": {"agree": 3, "disagree": 0}, "on_each_pair's_order": {"agree": 3, "disagree": 0}, "mean_difference": 0.0267, "mean_absolute_difference_as_percent_of_the_mean_size": 7.9, "mean_absolute_difference_in_changes_between_members_as_percent_of_their_mean_size": 12.6}}}]}